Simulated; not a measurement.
{"formula": "GeSe2", "space_group": "Ibam", "property": "refractive index and optical absorption", "method": {"name": "r²SCAN+rVV10 by independent particles, moved to HSE06's gap, without excitons, local fields, phonons or spin–orbit coupling", "program": "dft", "known_error": "In our tests on 54 crystals with direct gaps over 1.2 eV, it missed the refractive index measured below the gap by 3% on average, while Abbe numbers were about a quarter too high, and absorption near the edge was often only half the measured."}, "notes": ["Local fields would lower the index and the absorption most for light polarised perpendicular to its chains.", "The onsets share the error of HSE06's gap. In our tests on 150 semiconductors to which it gave 1 to 4 eV, HSE06 missed the measured gap by 0.3 eV on average, and was up to about 1 eV too narrow in ionic ones.", "Coordinates of k are in the reciprocal axes of the conventional cell.", "The remaining notes are on the crystal's structure and ground state.", "The gap in r²SCAN+rVV10 is typically 20 to 30% too narrow, by our tests."], "caution": "Some of these results are doubtful; see the notes after them.", "values": {"refractive_index_at_long_wavelengths": 2.47, "electronic_permittivity": 6.08, "refractive_index_at_589_nm": 2.66, "refractive_index_at_589_nm_by_polarisation": {"along a": 2.54, "along b": 2.54, "along c": 2.89}, "birefringence_at_long_wavelengths": 0.334, "birefringence_at_589_nm": 0.351, "abbe_number": null, "onset_of_direct_absorption_at_1_per_μm_eV": 2.65, "onset_above_band_gap_eV": 0.86, "onset_of_direct_absorption_at_10_per_μm_eV": 3.07, "direct_absorption_at_589_nm_per_μm": 0.025, "efficiency_of_an_ideal_solar_cell_0.5_μm_thick_by_direct_absorption_percent": 7.8}, "measured": ["Measured on GeSe2 (phase not stated): refractive index 3.32 (at 589 nm, greatest principal value).", "Measured on GeSe2 (phase not stated): refractive index 2.83 (at 589 nm, middle principal value).", "Measured on GeSe2 (phase not stated): refractive index 2.65 (at 589 nm, least principal value)."], "structure": {"cell": {"a": 6.254, "b": 9.082, "c": 6.135}, "sites": [["Ge", "4a", 0, 0, 0.25], ["Se", "8j", 0.2165, 0.1319, 0]], "relaxed_in": "r²SCAN+rVV10", "starting_structure": "a calculated one from the Alexandria database"}, "ground_state": {"method": "r²SCAN+rVV10", "program": "dft", "energy_above_hull_meV_per_atom": 40, "magnetic_order": "none"}, "notes_on_the_results": {"notes": ["Every transition is moved up by 0.70 eV, which makes the least direct gap 1.96 eV, as in HSE06. The band gap in HSE06 is 1.79 eV, and without phonons nothing is absorbed between the two.", "The transition across r²SCAN+rVV10's least direct gap, at the zone-boundary point k = (0, 1, 0), is weak: its Kane energy 2|p|²/m is 0.01 eV, as a mean over polarisations (0.00 along a, 0.00 along b and 0.03 along c). The first transition at that point whose mean Kane energy is 1 eV or more lies 2.49 eV higher.", "Direct absorption that is under 1 per μm, but can still matter in a thick piece, begins at the least direct gap of 1.96 eV.", "Some polarisation reaches 1 per μm at 2.51 eV, and at 2.68 eV all of them do, a spread of 0.17 eV. By axis, it is first reached at 2.65 eV along a, 2.51 eV along b and 2.68 eV along c.", "Up to 9 eV, the mean ε₂, smoothed, has a peak of 11 at 5.5 eV.", "Light of 589 nm lies above the direct gap, so the index there is the real part of a complex one, which we haven't tested and which can change fast with the wavelength. The mean index rises by 0.2051 from 656 to 486 nm, for an Abbe number of 8.1, which doesn't count, since the crystal absorbs at or near those wavelengths.", "Sunlight (AM1.5G) offers 20.0 mA/cm² above the band gap of 1.79 eV, of which a film 500 nm thick on a mirror, with no reflection at its front, absorbs 5.8 by direct transitions. With only the radiative loss of a perfect absorber with that gap, a film's efficiency would be 7.8%.", "The remaining notes are on the crystal's structure and ground state.", "The crystal lies 40 meV per atom above another structure of this formula, one from the Materials Project in space group I-42d, whose strongest bonds, judged by their lengths, form a three-dimensional network."]}, "run_times": {"this_property": ["HSE06 single point with band energies (6 atoms, 108 k-points, bands at 3 k-points): 21 s on 16 vCPUs (AMD EPYC).", "r²SCAN+rVV10 single point with independent-particle optics, 2 runs (6 atoms, 5×5×5 k-mesh): 13 s (1 k-point for the optics, 11 empty bands) and 2.0 min (32 empty bands) on 4 vCPUs (AMD EPYC).", "Together these used 15 vCPU-minutes."]}}